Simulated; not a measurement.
{"step": "SiCl3* → SiCl2* + Cl*", "covered_by": "SiCl*, 6 in the cell, or 5.7 a nm²", "face": "δ-Ni₂Si(100)", "about": "Part of a network of reactions for the thermal atomic layer deposition of Ni2Si on itself. The slab was cut from the crystal at rev-vdW-DF2's lattice (a = 5.016, b = 3.715, c = 7.040 Å), and is 6.9 Å thick, with its lowest 44% of atoms held and Ni outermost. In rev-vdW-DF2 it had the lowest surface energy, by only 1 to 3%, of 57 endings of 9 low-index faces that aren't polar, each in its smallest cell, at chemical potentials midway between those of the film's equilibria with its two neighbouring solids. In rev-vdW-DF2's tests of this slab with Cl, CO and an adatom, a finer k-mesh than the energies' moved an energy of adsorption by up to 0.007 eV (0.5%), a wider cell (where the site was the same) by 0.009 eV (0.7%), and more held layers by 0.07 eV (5.0%), where the percentages are of those energies' mean size. The film is taken to be this form of the crystal, though it may grow in another, or be amorphous.", "method": "Plane-wave PAW DFT in our DFT code. rev-vdW-DF2 made the structures and vibrations, from starts that learned potentials proposed, and r²SCAN+rVV10, optB88-vdW and RPBE are single points on those structures. optB88-vdW is close kin to rev-vdW-DF2, so their agreement shows little. RPBE has no dispersion, so it binds large fragments too weakly, to the slab and to each other. A star marks what is adsorbed. Energies are electronic, with no zero-point energy unless they say so. PET-MAD ran with D3 dispersion. The slab is Ni48Si24, with its lowest 32 atoms held, in a cell of 1.05 nm² by 22.5 Å, with a dipole correction. Its k-mesh is 2×2 shifted for structures and 3×3 for energies, which are extrapolated from a Gaussian smearing of 0.2 eV. Each energy had a search for lower electronic states. rev-vdW-DF2's also tested for a magnet, and the other methods have spin only where it found one. In a bond or a structure the slab's atoms are marked (s) and the layer's (l), and z is from the slab's highest atom under the layer alone. Atoms count as bonded within 1.22 times the sum of their covalent radii plus 0.1 Å, and hollows of different stacking aren't told apart. Wavenumbers are with the slab held still, so by the reduced mass the stretch of a bond to one of its atoms is too low, by up to about half where that atom is much the lighter. The layer is held still too, so the stretch of a heavy atom's bond to one of its light atoms can be several times too low. The layer's copies are spectators, and whatever the equation names is added to them. Every structure has that same count, which stay whole on the slab but are arranged anew, and its energy is taken against the layer alone, as its own search arranged it, which needn't be the lowest way. What is added can squeeze the spectators into the rest of a small cell, which can cost more than on a wide face at this coverage. Only a metal atom that is added, bare or in a complex, may bond to spectators, and not if one of its ligands is their like. Any other bond to one counts as another species, and so as another step. Whether such a layer would form, or last at a process's temperature, isn't tested here. Each reactant and product is at its lowest found, in a cell of its own with the whole layer.", "the_layer_alone_in_rev-vdW-DF2": {"copies_by_their_bonds": {"Si to 3 Ni and 1 Si": 3, "Si to 2 Ni": 2, "Si to 3 Ni": 1}, "contacts_of_bonding_length_between_copies": {"Si–Si": 3}}, "search": "The learned potential PET-MAD began 18 scans and 40 guesses with the bonds half made, tried tops in 64 further arrangements of the spectators, and refined the lowest. DFT tried 2 of its lowest paths, and a lower one may exist. Moves between sites, of the spectators too, are taken to be faster than the step.", "known_errors": ["Against 15 barriers of small molecules on Ru, Rh, Ir and NiAl, derived from measurements (three are those of functionals that match molecular beams, one of them RPBE), the mean absolute error was 0.41 eV (46% of the mean size) in rev-vdW-DF2, 0.50 (55%) in r²SCAN+rVV10, 0.35 (39%) in optB88-vdW and 0.16 (18%) in RPBE. On average rev-vdW-DF2 put the 7 from the gas 0.56 eV (77%) too low, the 5 splittings on the surface 0.29 eV (31%) too low and the 3 recombinations 0.28 eV (22%) too high. In rev-vdW-DF2, 29 differences between them of over 0.2 eV (0.87 on average) were 58% off, and 86% had the right sign. So rev-vdW-DF2 missed our pass mark (0.2 eV and 25%, with differences under 50% off and 85% right in sign). RPBE met it. Trends between faces are barely tested. No measured case had a halogen, a precursor or a large ligand, or was on Mo or a silicide.", "That check is of clean faces. Among spectators only two values were checked, water's binding among O on Ru and CO's barrier to burning among O on Rh (with 0.44 of a layer, against the measured 0.5), and the mean absolute error was 0.18 eV (20% of the mean size) in rev-vdW-DF2, 0.33 (37%) in r²SCAN+rVV10, 0.18 (21%) in optB88-vdW and 0.27 (30%) in RPBE. These are too few for a pass.", "A lower arrangement may exist. A fragment that is no step's reactant has seldom had such a start.", "Of 161 random states and tops on covered faces, a search twice as long from another seed found one lower by over 0.1 eV for 29 (18%), by 1.12 eV at most, and only a higher one for 25. It found one for 1 of the 2 that had none.", "In 14 random cases with no spin in the narrower cells, VASP's r²SCAN+rVV10 gave the saddles' heights over their two ends within 0.008 eV of this program's on average (1.0% of their mean size), and 0.04 eV at worst."], "outcome": "The top is a saddle that was converged on DFT's forces, with a negative curvature along its mode. DFT relaxations from its two sides gave the structures before and after it. Those could stop at 0.05 eV/Å, so either may be a shelf and no true minimum.", "top_above_the_reactants_eV": {"covered": {"rev-vdW-DF2": 0.1, "r²SCAN+rVV10": 0.15, "optB88-vdW": 0.09, "RPBE": 0.13, "range": "0.06 eV, 51% of their mean size (0.06 eV without RPBE)"}, "clean": {"rev-vdW-DF2": 0.22, "r²SCAN+rVV10": 0.11, "optB88-vdW": 0.37, "RPBE": 0.39}}, "top_above_the_products_eV": {"covered": {"rev-vdW-DF2": 0.55, "r²SCAN+rVV10": 0.44, "optB88-vdW": 0.72, "RPBE": 0.94, "range": "0.50 eV, 75% of their mean size (0.28 eV without RPBE)"}, "clean": {"rev-vdW-DF2": 0.44, "r²SCAN+rVV10": 0.43, "optB88-vdW": 0.44, "RPBE": 0.42}}, "reaction_energy_eV": {"covered": {"rev-vdW-DF2": -0.45, "r²SCAN+rVV10": -0.29, "optB88-vdW": -0.62, "RPBE": -0.81, "range": "0.52 eV, 96% of their mean size (0.33 eV without RPBE)", "signs": "agree"}, "clean": {"rev-vdW-DF2": -0.22, "r²SCAN+rVV10": -0.31, "optB88-vdW": -0.08, "RPBE": -0.03}}, "rise_of_the_top_from_the_clean_face_eV": {"rev-vdW-DF2": 1.08, "r²SCAN+rVV10": 1.3, "optB88-vdW": 0.99, "RPBE": 1.59, "range": "0.60 eV, 48% of their mean size (0.31 eV without RPBE)", "signs": "agree"}, "rates": {"about": "By transition-state theory, at kT/h over the highest in free energy of the top and the two sides, with no tunnelling, diffusion or count of equivalent paths. Where two fragments meet, a constant is per site, and is to be multiplied by both coverages. The adsorbate's atoms vibrate harmonically on a rigid slab, with imaginary modes and those under 50 cm⁻¹ raised to that, which understates the entropy of what is loosely bound. They leave out the layer's own vibrations and the entropy of its arrangements.", "°C": [200, 300, 400], "forward": {"rev-vdW-DF2_zero_point_change_to_the_top_eV": -0.01, "rev-vdW-DF2_prefactor_over_the_top_at_300_°C_per_s": "3.7e+12", "log10_rate_constant_per_s": {"rev-vdW-DF2": [11.6, 11.8, 11.9], "r²SCAN+rVV10": [11.0, 11.3, 11.5], "optB88-vdW": [11.7, 11.9, 12.0], "RPBE": [11.3, 11.6, 11.7], "range": [0.7, 0.6, 0.5], "range_without_RPBE": [0.7, 0.6, 0.5]}}, "backward": {"rev-vdW-DF2_zero_point_change_to_the_top_eV": 0.0, "rev-vdW-DF2_prefactor_over_the_top_at_300_°C_per_s": "1.5e+12", "log10_rate_constant_per_s": {"rev-vdW-DF2": [6.3, 7.4, 8.1], "r²SCAN+rVV10": [7.5, 8.3, 8.9], "optB88-vdW": [4.6, 5.9, 6.8], "RPBE": [2.2, 3.9, 5.1], "range": [5.3, 4.4, 3.8], "range_without_RPBE": [2.9, 2.4, 2.1]}}}, "in_rev-vdW-DF2": {"apart": {"SiCl3*": "Cl to 1 Ni (×2); Si to 3 Ni", "Cl*": "Cl to 1 Ni and 1 Si", "SiCl2*": "Cl to 1 Ni; Si to 3 Ni"}, "along_the_path": {"before": {"eV_against_the_top_on_the_structures_mesh": -0.1, "parting_Si2–Cl3_Å": 2.17, "bonded": "Cl to 1 Ni (×2); Si to 3 Ni"}, "top": {"eV_against_the_top_on_the_structures_mesh": 0.0, "parting_Si2–Cl3_Å": 2.39, "bonded": "Cl to 1 Ni; Si to 3 Ni; Cl to 2 Ni"}, "after": {"eV_against_the_top_on_the_structures_mesh": -0.27, "parting_Si2–Cl3_Å": 3.15, "bonded": "Cl to 1 Ni; Si to 3 Ni and 2 Si; Cl to 2 Ni"}}, "at_the_top": {"bonds_to_the_slab_Å": {"Cl1–Ni(s)": [2.27], "Si2–Ni(s)": [2.31, 2.32, 2.44], "Cl3–Ni(s)": [2.31, 2.63]}, "own_bonds_Å": {"Cl1–Si2": 2.19, "Si2–Cl3": 2.39, "Si2–Cl4": 2.08}, "bader_charge_e": -0.18, "bader_charges_e": {"Cl1": -0.6, "Si2": 1.66, "Cl3": -0.52, "Cl4": -0.71}, "work_function_eV": {"the_layer_alone": 5.45, "with_it": 5.6}, "wavenumbers_cm-1": "69i 89 95 108 138 167 183 205 241 276 395 491", "to_the_nearest_spectators_Å": ["Cl1–Cl(l) 3.09", "Cl4–Si(l) 3.46", "Si2–Si(l) 3.71"], "structure_Å": "Cl1 0.00 0.00 2.21; Si2 0.74 -1.73 1.09; Cl3 2.99 -1.22 1.73; Cl4 -0.11 -3.11 2.40; Ni(s) -0.18 0.05 -0.06; Ni(s) 0.54 -1.94 -1.33; Ni(s) 2.55 -2.74 0.05; Ni(s) 4.21 -0.61 -0.52; Cl(l) 0.80 2.94 2.75; Si(l) -1.93 -5.94 1.55; Si(l) 2.97 -4.70 1.14"}}, "run_times": ["a search for a fragment's layers with the learned potential PET-MAD (100 atoms): 3,895 s on 16 vCPUs (AMD EPYC).", "anneals by molecular dynamics, and relaxations with a learned potential, and not DFT (84 atoms): 102 s on one shared H100.", "relaxations with a learned potential, and not DFT (84 atoms): 1 s on one shared H100.", "rev-vdW-DF2 relaxation of a slab in our DFT code, 5 runs (84 atoms): 69 to 107 s each on 16 vCPUs (AMD EPYC, Intel Xeon).", "rev-vdW-DF2 single point on a slab in our DFT code, with a search for lower electronic states, 4 runs (84 to 88 atoms): 60 to 412 s each on 16 vCPUs (AMD EPYC, Intel Xeon).", "a search for a fragment's poses with the learned potential PET-MAD (76 atoms): 375 s on 16 vCPUs (Intel Xeon).", "a search for a step's saddles with the learned potential PET-MAD, 2 runs (76 to 88 atoms): 370 to 1,266 s each on 16 vCPUs (AMD EPYC, Intel Xeon).", "a search for a fragment's poses among spectators with the learned potential PET-MAD (88 atoms): 309 s on 16 vCPUs (Intel Xeon).", "rev-vdW-DF2 search for a saddle and its ends in our DFT code, with the learned potential PET-MAD choosing the steps (88 atoms): 677 s on 16 vCPUs (Intel Xeon).", "r²SCAN+rVV10 single point on a slab in our DFT code, with a search for lower electronic states, 2 runs (84 to 88 atoms): 182 to 262 s each on 16 vCPUs (AMD EPYC, Intel Xeon).", "optB88-vdW single point on a slab in our DFT code, with a search for lower electronic states, 2 runs (84 to 88 atoms): 48 to 88 s each on 16 vCPUs (AMD EPYC, Intel Xeon).", "RPBE single point on a slab in our DFT code, with a search for lower electronic states, 2 runs (84 to 88 atoms): 39 to 79 s each on 16 vCPUs (AMD EPYC, Intel Xeon).", "rev-vdW-DF2 force constants of an adsorbate by finite differences in our DFT code (88 atoms): 314 s on 16 vCPUs (AMD EPYC)."]}